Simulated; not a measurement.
{"formula": "PbHfO3", "space_group": "Pbam", "property": "Bader charges", "method": {"name": "r²SCAN, with Bader's analysis of the density", "program": "our DFT code", "known_error": "In our tests on over 100 crystals, our DFT code's and VASP's mean charges of an element differed by 0.01 e in the median, and by about 0.3 e at most, in perchlorates, where our DFT code's match a calculation with all the electrons."}, "notes": ["A Bader charge is not an oxidation state: in a salt it's usually smaller, and in an alloy it also counts how the atoms share the space.", "Our own script averages the atoms' charges, and gives any maximum of the density on a bond between two like atoms of a non-metal or metalloid to those atoms.", "The values leave out spin–orbit coupling.", "The remaining notes are on the crystal's structure and ground state.", "The gap in r²SCAN is typically 20 to 30% too narrow, by our tests.", "With spin–orbit coupling a gap in r²SCAN is usually too narrow, so it needn't be nearer the real one than the gap without."], "caution": "The crystal's structure or ground state is in some doubt; see the notes after the results.", "values": {"mean_charges_e": {"Pb": 1.38, "Hf": 2.71, "O": -1.36}, "mean_basin_volumes_Å3": {"Pb": 20.5, "Hf": 9.9, "O": 13.4}}, "structure": {"cell": {"a": 5.87, "b": 11.733, "c": 8.186}, "sites": [["Pb", "4g", 0.2061, 0.1301, 0], ["Pb", "4h", 0.1999, 0.1243, 0.5], ["Hf", "8i", 0.2413, 0.3761, 0.2504], ["O", "4e", 0, 0, 0.2928], ["O", "4f", 0, 0.5, 0.2685], ["O", "4g", 0.2039, 0.9018, 0], ["O", "4h", 0.2273, 0.8465, 0.5], ["O", "8i", 0.0285, 0.2394, 0.2221]], "relaxed_in": "r²SCAN", "starting_structure": "a measured one from the Crystallography Open Database"}, "ground_state": {"method": "r²SCAN", "program": "our DFT code", "energy_above_hull_meV_per_atom": 19, "magnetic_order": "none"}, "notes_on_the_results": {"notes": ["The remaining notes are on the crystal's structure and ground state.", "The ground state's band edges weren't searched for again with spin–orbit coupling, so its gap with that may be too wide."]}, "run_times": {"this_property": ["Our DFT code, r²SCAN single point with Bader charges (40 atoms, 80 k-points): 50 s on 16 vCPUs (Intel Xeon)."]}}